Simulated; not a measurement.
{"material": "amorphous Si₄₀Ge₂₈W₂₄Ti₈ oxide", "nominal_atomic_percent": {"Ge": 8.64, "O": 69.14, "Si": 12.35, "Ti": 2.47, "W": 7.41}, "how_its_cells_were_made": "The learned potential PET-MAD-S 1.6 cooled 6 melts of about 101 atoms (starting temperature 3700 to 4200 K) at 81 to 92 K/ps, with its pressure corrected to DFT's, to 45% of their starting temperature, and then to 300 K in a few ps. VASP, in r²SCAN+rVV10 without spin, then relaxed each glass's atoms and volume at 0 K. Springs kept the hot anions from pairing. So fast a quench leaves more disorder than a real glass has, and the composition may really crystallise or unmix.", "cells": 6, "density": {"method": "The volume that VASP's r²SCAN+rVV10 gave after the learned potential's quench.", "known_error": "It was 4% from the measured density (root mean square) in 45 oxide glasses and dense films.", "g_per_cm3": 3.62}, "thermal_conductivity": {"method": "Calculated by the harmonic theory of Allen and Feldman, in r²SCAN+rVV10 without spin, by our plane-wave PAW DFT code. That relaxed each cell's atoms again at its volume, to 0.003 eV/Å, and found its force constants by perturbation theory, at 500 eV and Γ. They were interpolated to 4×4×4 wavevectors, with the long-ranged forces of the Born charges. A mode's diffusivity sums its couplings to the others by the heat flux, and we gave that sum's delta function a Gaussian's standard deviation of 1.2 to 1.3 meV, which is four spacings of the lower half of the modes. The modes have Bose–Einstein statistics, and the structure is frozen at every temperature. Anharmonicity, the long free paths of sound waves, any electrons' heat and a film's interfaces are left out.", "known_error": "It usually reads low, and it failed its check on films. For about 55 bulk oxide glasses at room temperature, it gave a median 0.8 of the measured value, and 0.65 to 1.1 for eight in ten. About a quarter of those were measured as diffusivities, which we multiplied by our own heat capacities. For 19 oxide and nitride films the median was 0.8 too, but that range was 0.5 to 1.6, and it predicted the changes between one laboratory's films no better than assuming none. In–Zn and In–Ga–Zn oxides read 0.45 to 0.75, and no oxide of Hf or Zr could be checked. Other temperatures are nearly unchecked, and the cold values can be much lower still, as Si₃N₄'s was at 100 K.", "numerical_tests": "In tests on three to fourteen oxide cells each, other k-points, a higher cutoff or HSE06 moved the value at 300 K by under 2%. Twice the atoms moved Al₂O₃'s by 2%, and SiO₂'s by −1 ± 8%. VASP's force constants, with our own sum, agreed within 3% in two cells.", "cautions": ["Some of these results are doubtful; see the notes after them."], "at_300_k_w_per_m_k": 0.527, "its_standard_error_over_the_cells": 0.02, "by_cell_at_300_k_w_per_m_k": {"1": 0.469, "2": 0.473, "3": 0.561, "4": 0.536, "5": 0.543, "6": 0.58}, "thermal_diffusivity_at_300_k_mm2_per_s": 0.312, "by_temperature_w_per_m_k": {"100 K": 0.311, "150 K": 0.399, "200 K": 0.456, "250 K": 0.496, "300 K": 0.527, "400 K": 0.57, "500 K": 0.597, "600 K": 0.615}, "notes_on_the_results": {"cautions": ["In cell 5, some interpolated modes away from Γ are imaginary, and are left out."]}}, "minimum_thermal_conductivity": {"method": "Cahill and Pohl's formula, for comparison, with the speeds of sound from Voigt's averages of VASP's r²SCAN+rVV10 elastic constants. For those a learned potential proposed how the ions follow a strain.", "known_error": "For about 75 oxides and nitrides, the value at 300 K was a median 1.0 times the measured one, and 0.7 to 1.6 for eight in ten. Such cells' Young's moduli average about a fifth under the measured ones, so the speeds are probably a tenth low.", "longitudinal_and_transverse_speeds_km_per_s": [3.78, 2.24], "at_300_k_w_per_m_k": 0.68, "at_high_temperature_w_per_m_k": 0.72}, "thermodynamics": {"method": "Our harmonic sums over the same r²SCAN+rVV10 modes of our DFT code, at constant volume.", "known_error": "They weren't checked against measurements. They leave out anharmonicity, expansion, the glass transition and the configurational entropy.", "heat_capacity_j_per_g_k": {"100 K": 0.195, "150 K": 0.286, "200 K": 0.359, "250 K": 0.417, "300 K": 0.465, "400 K": 0.535, "500 K": 0.58, "600 K": 0.611}, "vibrational_entropy_at_300_k_j_per_k_and_mole_of_atoms": 18.1, "zero_point_energy_mev_per_atom": 87.5}, "vibrations": {"method": "Our sums over the same harmonic r²SCAN+rVV10 modes and Allen–Feldman diffusivities of our DFT code, with the cells pooled. A participation ratio is 1 where all atoms share a mode's energy equally.", "known_error": "They weren't checked against measurements. In four cells of various glasses, VASP's wavenumbers agreed within about 5 cm⁻¹ (root mean square). So small a cell describes the lowest band poorly, and overstates a localised mode's participation ratio.", "columns": ["per cent of the modes", "their mean diffusivity in mm²/s", "per cent of the conductivity at 300 K", "their mean participation ratio at Γ", "per cent of the infrared intensity at Γ, by the Born charges of every cell"], "by_wavenumber_per_cm": {"0 to 100": [10.5, 0.573, 28.7, 0.29, 0.3], "100 to 200": [13.5, 0.445, 27.8, 0.44, 1.4], "200 to 300": [15.2, 0.318, 20.8, 0.41, 4.9], "300 to 400": [12.7, 0.212, 10.4, 0.37, 6.7], "400 to 500": [8.9, 0.14, 4.2, 0.26, 6.5], "500 to 600": [7.1, 0.102, 2.0, 0.16, 5.7], "600 to 700": [5.8, 0.097, 1.3, 0.15, 7.9], "700 to 800": [5.5, 0.113, 1.1, 0.13, 12.2], "800 to 900": [5.3, 0.183, 1.4, 0.13, 19.0], "900 to 1000": [5.9, 0.182, 1.2, 0.14, 17.5], "1000 to 1100": [6.8, 0.179, 1.0, 0.13, 13.4], "1100 to 1200": [2.5, 0.126, 0.2, 0.09, 4.0], "1200 to 1300": [0.3, 0.042, 0.0, 0.02, 0.6]}}, "dielectric_response": {"method": "Perturbation theory in r²SCAN+rVV10 by our DFT code, on a shifted 2×2×2 mesh, with the ions' part from the harmonic modes at Γ. One soft mode can dominate that part in a cell, so these are medians over every cell.", "known_error": "These weren't themselves checked against measurements. In 356 oxide cells both constants were a median 2% above those of a method in VASP, whose static constant erred by about 25% against measured oxides. That one was 1.6 to 1.8 times too high for five of nine films with much La or Zr, and only 0.4 to 0.6 of the four highest measured constants, those of Nb₂O₅, SrTa₂O₆, LaLuO₃ and a bismuth borate.", "electronic_dielectric_constant": 2.68, "static_dielectric_constant": 6.33, "mean_born_charges_e": {"Ge": 3.5, "O": -1.75, "Si": 3.5, "Ti": 4.15, "W": 4.87}}, "run_times": ["r²SCAN+rVV10 relaxation, perturbation theory with a field and Allen–Feldman sums in our DFT code, 6 runs (100 to 104 atoms): 574 to 1,675 s each on 16 vCPUs (AMD EPYC)."]}